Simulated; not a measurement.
{"formula": "Ni3PdSe8", "space_group": "C2/m", "property": "Bader charges", "method": {"name": "r²SCAN+rVV10, with Bader's analysis of the density", "program": "our DFT code", "known_error": "In our tests on over 100 crystals, our DFT code's and VASP's mean charges of an element differed by 0.01 e in the median, and by about 0.3 e at most, in perchlorates, where our DFT code's match a calculation with all the electrons."}, "notes": ["A Bader charge is not an oxidation state: in a salt it's usually smaller, and in an alloy it also counts how the atoms share the space.", "Our own script averages the atoms' charges, and gives any maximum of the density on a bond between two like atoms of a non-metal or metalloid to those atoms.", "Electrons between the atoms, as in an electride, count as an atom's unless the density has a maximum there."], "structure": {"cell": {"a": 12.271, "b": 7.11, "c": 6.733, "beta": 125.56}, "sites": [["Ni", "2a", 0, 0, 0], ["Ni", "4e", 0.25, 0.25, 0], ["Pd", "2b", 0, 0.5, 0], ["Se", "4i", 0.2384, 0, 0.2251], ["Se", "4i", 0.2523, 0, 0.7667], ["Se", "8j", 0.0125, 0.2401, 0.7673]], "relaxed_in": "r²SCAN+rVV10", "starting_structure": "a calculated one from the Alexandria database"}, "values": {"mean_charges_e": {"Ni": 0.51, "Pd": 0.29, "Se": -0.23}, "mean_basin_volumes_Å3": {"Ni": 10.3, "Pd": 15.1, "Se": 24.1}}, "ground_state": {"method": "r²SCAN+rVV10", "program": "our DFT code", "energy_above_hull_meV_per_atom": 38, "magnetic_order": "none"}, "run_times": {"this_property": ["Our DFT code, r²SCAN+rVV10 single point with Bader charges (12 atoms, 392 k-points): 24 s on 16 vCPUs (AMD EPYC)."]}}